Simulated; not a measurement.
{"formula": "RhPt4Cu3", "space_group": "I4/mmm", "property": "electric field gradients and quadrupole couplings", "method": {"name": "r²SCAN", "program": "dft", "known_error": "These runs use's own PAW data, which differ from the ground state's."}, "notes": ["The gradients are for atoms at rest. Vzz is the tensor's principal value of largest size. A coupling is the size of eQVzz/h, for the isotope's tabulated quadrupole moment Q (Stone, IAEA, INDC(NDS)-0833, 2021). A site's number counts its element's sites in the structure's order.", "Spin–orbit coupling is left out, which can move the gradients at and beside Pt. In our tests it moved some heavy elements' by next to nothing, and Bi's in Bi₂Se₃ by over half.", "At Rh, Cu1 and Cu2, a coarser mesh of k-points may change the gradient by up to a quarter, or by 0.04 × 10²¹ V/m² where it is small.", "We haven't compared a gradient at Pt with measurement, so the known error doesn't cover it."], "values": {"sites": {"Rh": {"Vzz_1e21_V_per_m2": 2.67, "asymmetry": 0.0}, "Pt": {"Vzz_1e21_V_per_m2": 4.32, "asymmetry": 0.03, "Vzz_axis": "along c"}, "Cu1": {"Vzz_1e21_V_per_m2": -0.49, "asymmetry": 0.0, "isotope": "63Cu", "quadrupole_coupling_size_MHz": 2.61, "highest_NQR_line_MHz": 1.3}, "Cu2": {"Vzz_1e21_V_per_m2": -0.97, "asymmetry": 0.0, "isotope": "63Cu", "quadrupole_coupling_size_MHz": 5.15, "highest_NQR_line_MHz": 2.58}}}, "structure": {"cell": {"a": 3.838, "c": 14.938}, "sites": [["Rh", "2a", 0, 0, 0], ["Pt", "8g", 0, 0.5, 0.1265], ["Cu", "2b", 0, 0, 0.5], ["Cu", "4e", 0, 0, 0.25]], "relaxed_in": "r²SCAN", "starting_structure": "a calculated one from the Alexandria database"}, "ground_state": {"method": "r²SCAN", "program": "dft", "energy_above_hull_meV_per_atom": 20, "magnetic_order": "none"}, "notes_on_the_results": {"notes": ["By Löwdin's projections in the DFT code, Pt's d orbitals hold 9.04 electrons, and dxy + dx²−y² − (dxz + dyz)/2 − dz² is −0.09, with z along the axis of Vzz. These counts move charge from anions to cations, so they compare only between sites with like neighbours, and to about 0.03 electron. A positive imbalance makes Vzz more positive, but uneven p orbitals, which aren't counted, often outweigh it.", "The gradient at Pt is what is left of large parts that cancel."]}, "run_times": {"this_property": ["r²SCAN single point with electric field gradients (8 atoms, 3,888 k-points): 78 s on 4 vCPUs (Intel Xeon).", "r²SCAN single point with electric field gradients on a coarser k-mesh as a check (8 atoms, 1,728 k-points): 19 s on 4 vCPUs (Intel Xeon).", "r²SCAN single point (8 atoms, 800 k-points): 27 s on 4 vCPUs (AMD EPYC).", "Together these used 8.3 vCPU-minutes."]}}